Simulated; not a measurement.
{"formula": "Pd6Au3Al", "space_group": "P2_1/m", "property": "Mössbauer parameters", "of": {"nucleus": "197Au"}, "method": {"name": "r²SCAN", "program": "dft", "known_error": "Those of linear gold(I) were 11 to 38% too small, and those of square-planar gold(III) up to 1.9 mm/s off, most of all where the measured one is near zero."}, "notes": ["Spin–orbit coupling is left out, which can move the gradients at and beside Au. In our tests it moved some heavy elements' by next to nothing, and Bi's in Bi₂Se₃ by over half."], "structure": {"cell": {"a": 8.529, "b": 4.073, "c": 8.965, "beta": 94.15}, "sites": [["Pd", "2e", 0.0456, 0.25, 0.3899], ["Pd", "2e", 0.154, 0.25, 0.6908], ["Pd", "2e", 0.2151, 0.25, 0.9904], ["Pd", "2e", 0.4509, 0.25, 0.5991], ["Pd", "2e", 0.6578, 0.25, 0.1995], ["Pd", "2e", 0.8792, 0.25, 0.8265], ["Au", "2e", 0.3438, 0.25, 0.2898], ["Au", "2e", 0.5537, 0.25, 0.9034], ["Au", "2e", 0.7533, 0.25, 0.5076], ["Al", "2e", 0.9382, 0.25, 0.1202]], "relaxed_in": "r²SCAN", "starting_structure": "a calculated one from the Alexandria database"}, "values": {"sites": {"Au1": {"isomer_shift_mm_per_s": null, "quadrupole_splitting_mm_per_s": -0.08, "Vzz_1e21_V_per_m2": -0.71, "asymmetry": 0.22, "Vzz_axis": "at 46° to its shortest bond (to Pd)"}, "Au2": {"isomer_shift_mm_per_s": null, "quadrupole_splitting_mm_per_s": 0.41, "Vzz_1e21_V_per_m2": 3.56, "asymmetry": 0.74, "Vzz_axis": "towards a neighbouring Pd"}, "Au3": {"isomer_shift_mm_per_s": null, "quadrupole_splitting_mm_per_s": 0.36, "Vzz_1e21_V_per_m2": 3.35, "asymmetry": 0.07, "Vzz_axis": "towards a neighbouring Pd"}}}, "ground_state": {"method": "r²SCAN", "program": "dft", "energy_above_hull_meV_per_atom": 1, "magnetic_order": "none"}, "notes_on_the_results": {"notes": ["The parameters are for atoms at rest. Velocities are for the γ ray of 77.3 keV. The splitting has the sign of eQVzz, for the ground level's tabulated quadrupole moment Q of +547 mb (Stone, IAEA, INDC(NDS)-0833, 2021). A site's number counts its element's sites in the structure's order.", "At Au1 the isomer shift comes out as +0.38 mm/s.", "At Au2 the isomer shift comes out as +0.39 mm/s.", "At Au3 the isomer shift comes out as +0.99 mm/s.", "By Löwdin's projections in the DFT code, Au1's d orbitals hold 9.73 electrons, and dxy + dx²−y² − (dxz + dyz)/2 − dz² is +0.01, with z along the axis of Vzz; Au2's d orbitals hold 9.73 electrons, and dxy + dx²−y² − (dxz + dyz)/2 − dz² is −0.01, with z along the axis of Vzz; Au3's d orbitals hold 9.72 electrons, and dxy + dx²−y² − (dxz + dyz)/2 − dz² is −0.01, with z along the axis of Vzz. These counts move charge from anions to cations, so they compare only between sites with like neighbours, and to about 0.03 electron. A positive imbalance makes Vzz more positive, but uneven p orbitals, which aren't counted, often outweigh it.", "The isomer shift is against a source in Pt, from the density at the nucleus by a straight line that is fitted to the measured shifts of 12 sites. It misses those by nearly a fifth of their range, so the shift isn't given as a value."]}, "run_times": {"this_property": ["r²SCAN single point with electric field gradients (20 atoms, 616 k-points): 2.1 min on 16 vCPUs (Intel Xeon).", "r²SCAN single point with electric field gradients on a coarser k-mesh as a check (20 atoms, 300 k-points): 36 s on 16 vCPUs (Intel Xeon).", "r²SCAN single point (20 atoms, 300 k-points): 39 s on 16 vCPUs (Intel Xeon).", "Together these used 54 vCPU-minutes."]}}